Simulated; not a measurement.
{"formula": "Rb2TeI6", "space_group": "Fm-3m", "property": "relaxed structure and ground state", "method": {"name": "PBE+D3", "program": "dft", "in_general": "The crystal is relaxed with density functional theory in a plane-wave PAW code, using PBE+D3, with spin. That is PBE, a GGA functional, with the D3(BJ) correction for dispersion forces. DFT starts from a learned potential's guess (PET-MAD or PET-OMat) where that lies near the starting structure, and from the starting structure too where the guess goes far. A few collinear magnetic orders are tried wherever a moment survives, and the relaxation keeps the starting symmetry unless such an order lowers it. All this is at 0 K, for perfectly ordered crystals, without zero-point energy, spin–orbit coupling or a Hubbard U.", "caveats": ["Spin–orbit coupling, which is left out, may narrow this gap. In our tests on 207 iodides, pooled over methods from PBE and r²SCAN to hybrids and G₀W₀, it took 0.2 eV off the gap in the median, and up to 0.5."]}, "values": {"volume_Å3_per_atom": 43.04, "density_g_per_cm3": 4.54, "formation_energy_eV_per_atom": -0.782, "band_gap_eV": 1.11, "least_direct_gap_eV": 1.51, "magnetic_order": "none"}, "structure": {"cell": {"a": 11.572}, "sites": [["Rb", "8c", 0.25, 0.25, 0.25], ["Te", "4a", 0, 0, 0], ["I", "24e", 0.2543, 0, 0]], "relaxed_in": "PBE+D3", "starting_structure": "a calculated one from the Materials Cloud three-dimensional crystals database, as copied in the data set Massive Atomic Diversity", "before_relaxation": {"space_group": "Fm-3m", "cell": {"a": 11.494}, "sites": [["Rb", "8c", 0.25, 0.25, 0.25], ["Te", "4a", 0, 0, 0], ["I", "24e", 0.2546, 0, 0]]}}, "notes_on_the_results": {"notes": ["Relaxed Rb₂TeI₆: space group Fm-3m, 9 atoms in the primitive cell, 43.04 Å³ per atom, 4.54 g/cm³", "Neighbours: Rb has 12 I at 4.09 Å [RbI₁₂ cuboctahedron]. Te has 6 I at 2.94 Å [TeI₆ octahedron]. I has 1 Te at 2.94 Å and 4 Rb at 4.09 Å.", "Formation energy: −0.782 eV per atom, from bcc Rb (space group Im-3m), trigonal Te (space group P3_121) and solid I₂ (space group Cmce).", "Magnetism: no moments survive from a start with parallel spins.", "Band gap (PBE+D3): 1.11 eV, indirect, from Γ to L. The least direct gap is 1.51 eV, at L. Spin–orbit coupling, which is left out, may narrow this gap. In our tests on 207 iodides, pooled over methods from PBE and r²SCAN to hybrids and G₀W₀, it took 0.2 eV off the gap in the median, and up to 0.5."]}, "run_times": {"this_calculation": ["PBE+D3 single point (9 atoms, 3×3×3 k-mesh, spin-polarised): 7 s on 4 vCPUs (AMD EPYC).", "PBE+D3 relaxation, 2 runs (9 atoms): 6 s (3×3×3 k-mesh, 6 steps) and 10 s (5×5×5 k-mesh, 3 steps) on 4 vCPUs (AMD EPYC).", "PBE+D3 single point with band energies, 2 runs (9 atoms, 3×3×3 k-mesh): 6 s (bands at 13 k-points) and 12 s (bands at 22 k-points) on 4 vCPUs (AMD EPYC).", "s-dftd3, D3 dispersion energies at several volumes (9 atoms): 1 s on 4 vCPUs (Intel Xeon).", "Together these used 2.8 vCPU-minutes."]}}